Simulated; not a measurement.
{"step": "Si2Cl6* → 2 SiCl3*", "covered_by": "CH3*, 10 in the cell, or 6.5 a nm²", "face": "NbSi₂(10-12)", "about": "Part of a network of reactions for the thermal atomic layer deposition of NbSi2 on itself. The slab was cut from the crystal at rev-vdW-DF2's lattice (a = 4.810, c = 6.607 Å), and is 7.6 Å thick, with its lowest 52% of atoms held and Si outermost. In rev-vdW-DF2 it had the lowest surface energy, by only 1 to 3%, of 24 endings of 6 low-index faces that aren't polar, each in its smallest cell, at chemical potentials midway between those of the film's equilibria with its two neighbouring solids. In rev-vdW-DF2's tests of this slab with Cl, CO and an adatom, a finer k-mesh than the energies' moved an energy of adsorption by up to 0.006 eV (0.5%), a wider cell (where the site was the same) by 0.01 eV (1.0%), and more held layers by 0.03 eV (2.5%), where the percentages are of those energies' mean size.", "method": "Plane-wave PAW DFT in our DFT code. rev-vdW-DF2 made the structures and vibrations, from starts that learned potentials proposed, and r²SCAN+rVV10, optB88-vdW and RPBE are single points on those structures. optB88-vdW is close kin to rev-vdW-DF2, so their agreement shows little. RPBE has no dispersion, so it binds large fragments too weakly, to the slab and to each other. A star marks what is adsorbed. Energies are electronic, with no zero-point energy unless they say so. PET-MAD ran with D3 dispersion. The slab is Nb27Si60, with its lowest 45 atoms held, in a cell of 1.53 nm² by 25 Å, with a dipole correction. Its k-mesh is 2×2 shifted for structures and 3×3 shifted for energies, which are extrapolated from a Gaussian smearing of 0.2 eV. Each energy had a search for lower electronic states. rev-vdW-DF2's also tested for a magnet, and the other methods have spin only where it found one. In a bond or a structure the slab's atoms are marked (s) and the layer's (l), and z is from the slab's highest atom under the layer alone. Atoms count as bonded within 1.22 times the sum of their covalent radii plus 0.1 Å, and hollows of different stacking aren't told apart. Wavenumbers are with the slab held still, so by the reduced mass the stretch of a bond to one of its atoms is too low, by up to about half where that atom is much the lighter. The layer is held still too, so the stretch of a heavy atom's bond to one of its light atoms can be several times too low. The layer's copies are spectators, and whatever the equation names is added to them. Every structure has that same count, which stay whole on the slab but are arranged anew, and its energy is taken against the layer alone, as its own search arranged it, which needn't be the lowest way. What is added can squeeze the spectators into the rest of a small cell, which can cost more than on a wide face at this coverage. Only a metal atom that is added, bare or in a complex, may bond to spectators, and not if one of its ligands is their like. Any other bond to one counts as another species, and so as another step. Whether such a layer would form, or last at a process's temperature, isn't tested here. Each reactant and product is at its lowest found, in a cell of its own with the whole layer. But Si2Cl6* was sought by landing the free molecule, so a lower form may lie behind a barrier. A path may pass through such a form, and the values still count from the given one.", "the_layer_alone_in_rev-vdW-DF2": {"copies_by_their_bonds": {"C to 1 Nb and 1 Si; H to 1 Nb": 6, "C to 1 Si": 4}, "it_rebuilds_the_face": "It moves atoms of the slab by up to about 1.2 Å."}, "search": "The learned potential PET-MAD began 18 scans and 40 guesses with the bonds half made, tried tops in 48 further arrangements of the spectators, and refined the lowest. DFT tried 2 of its lowest paths, and a lower one may exist. Moves between sites, of the spectators too, are taken to be faster than the step.", "known_errors": ["Against 15 barriers of small molecules on Ru, Rh, Ir and NiAl, derived from measurements (three are those of functionals that match molecular beams, one of them RPBE), the mean absolute error was 0.41 eV (46% of the mean size) in rev-vdW-DF2, 0.50 (55%) in r²SCAN+rVV10, 0.35 (39%) in optB88-vdW and 0.16 (18%) in RPBE. On average rev-vdW-DF2 put the 7 from the gas 0.56 eV (77%) too low, the 5 splittings on the surface 0.29 eV (31%) too low and the 3 recombinations 0.28 eV (22%) too high. In rev-vdW-DF2, 29 differences between them of over 0.2 eV (0.87 on average) were 58% off, and 86% had the right sign. So rev-vdW-DF2 missed our pass mark (0.2 eV and 25%, with differences under 50% off and 85% right in sign). RPBE met it. Trends between faces are barely tested. No measured case had a halogen, a precursor or a large ligand, or was on Mo or a silicide.", "That check is of clean faces. Among spectators only two values were checked, water's binding among O on Ru and CO's barrier to burning among O on Rh (with 0.44 of a layer, against the measured 0.5), and the mean absolute error was 0.18 eV (20% of the mean size) in rev-vdW-DF2, 0.33 (37%) in r²SCAN+rVV10, 0.18 (21%) in optB88-vdW and 0.27 (30%) in RPBE. These are too few for a pass.", "A lower arrangement may exist. A fragment that is no step's reactant has seldom had such a start.", "Of 161 random states and tops on covered faces, a search twice as long from another seed found one lower by over 0.1 eV for 29 (18%), by 1.12 eV at most, and only a higher one for 25. It found one for 1 of the 2 that had none.", "In 14 random cases with no spin in the narrower cells, VASP's r²SCAN+rVV10 gave the saddles' heights over their two ends within 0.008 eV of this program's on average (1.0% of their mean size), and 0.04 eV at worst."], "outcome": "The top is a saddle that was converged on DFT's forces, with a negative curvature along its mode. DFT relaxations from its two sides gave the structures before and after it. Those could stop at 0.05 eV/Å, so either may be a shelf and no true minimum.", "top_above_the_reactants_eV": {"covered": {"rev-vdW-DF2": 1.76, "r²SCAN+rVV10": 2.17, "optB88-vdW": 1.72, "RPBE": 3.43, "range": "1.71 eV, 75% of their mean size (0.45 eV without RPBE)"}}, "top_above_the_free_molecule_eV": {"covered": {"rev-vdW-DF2": 1.27, "r²SCAN+rVV10": 1.65, "optB88-vdW": 1.03, "RPBE": 3.79, "range": "2.76 eV, 143% of their mean size (0.62 eV without RPBE)", "signs": "agree"}}, "rates": {"about": "By transition-state theory, at kT/h over the highest in free energy of the top and the two sides, with no tunnelling, diffusion or count of equivalent paths. Where two fragments meet, a constant is per site, and is to be multiplied by both coverages. The adsorbate's atoms vibrate harmonically on a rigid slab, with imaginary modes and those under 50 cm⁻¹ raised to that, which understates the entropy of what is loosely bound. They leave out the layer's own vibrations and the entropy of its arrangements. The products apart have no energy here, so no rise to them is counted.", "°C": [200, 300, 400], "forward": {"rev-vdW-DF2_zero_point_change_to_the_top_eV": -0.06, "rev-vdW-DF2_prefactor_over_the_top_at_300_°C_per_s": "1.1e+12", "log10_rate_constant_per_s": {"rev-vdW-DF2": [-6.2, -2.9, -0.7], "r²SCAN+rVV10": [-10.5, -6.5, -3.7], "optB88-vdW": [-5.7, -2.6, -0.3], "RPBE": [-23.9, -17.6, -13.1], "range": [18.2, 15.0, 12.8], "range_without_RPBE": [4.8, 3.9, 3.4]}}, "from_the_gas": {"about": "Of an ideal gas that is trapped at every collision, and then either leaves or takes this step, on 15 sites a nm². It assumes a free way to where the path begins, which may be a ready hole in the layer, so the real chance may be orders of magnitude lower.", "collisions_per_site_and_s_at_10_Pa": [4900.0, 4500.0, 4100.0], "log10_chance_per_collision_if_the_way_in_is_free": {"rev-vdW-DF2": [-18.6, -16.1, -14.3], "r²SCAN+rVV10": [-22.6, -19.4, -17.1], "optB88-vdW": [-16.0, -13.9, -12.4], "RPBE": [-45.5, -38.3, -33.2], "range": [29.5, 24.4, 20.8], "range_without_RPBE": [6.6, 5.5, 4.7]}}}, "in_rev-vdW-DF2": {"apart": {"Si2Cl6*": "it lies clear of the slab"}, "along_the_path": {"before": {"eV_against_the_top_on_the_structures_mesh": -0.48, "parting_Si2–Si5_Å": 2.42, "bonded": "Si to 1 Si; Cl to 1 Nb (×2)"}, "top": {"eV_against_the_top_on_the_structures_mesh": 0.0, "parting_Si2–Si5_Å": 3.36, "bonded": "Si to 1 Si; Cl to 1 Nb (×2)"}, "after": {"eV_against_the_top_on_the_structures_mesh": -0.08, "parting_Si2–Si5_Å": 4.25, "bonded": "Si to 1 Si; Cl to 1 Nb (×2)"}}, "at_the_top": {"bonds_to_the_slab_Å": {"Si2–Si(s)": [2.48], "Cl4–Nb(s)": [2.61], "Cl7–Nb(s)": [2.67]}, "own_bonds_Å": {"Cl1–Si2": 2.1, "Si2–Cl3": 2.11, "Si2–Cl4": 2.19, "Si5–Cl6": 2.12, "Si5–Cl7": 2.61, "Si5–Cl8": 2.17}, "bader_charge_e": -1.16, "bader_charges_e": {"Cl1": -0.73, "Si2": 1.7, "Cl3": -0.71, "Cl4": -0.72, "Si5": 1.39, "Cl6": -0.72, "Cl7": -0.65, "Cl8": -0.72}, "work_function_eV": {"the_layer_alone": 3.54, "with_it": 4.72}, "wavenumbers_cm-1": "52i 36 49 68 76 80 84 92 94 108 115 127 151 167 181 182 200 205 251 356 403 455 464 483", "to_the_nearest_spectators_Å": ["Cl8–H(l) 2.48", "Si2–H(l) 2.57", "Cl1–H(l) 2.74"], "structure_Å": "Cl1 0.00 0.00 2.84; Si2 -0.79 1.80 2.11; Cl3 -1.11 2.95 3.85; Cl4 0.99 2.97 1.56; Si5 -3.81 1.35 3.49; Cl6 -4.49 3.09 4.50; Cl7 -4.23 2.50 1.18; Cl8 -5.53 0.08 3.88; Si(s) -1.41 1.49 -0.27; Nb(s) 0.95 2.77 -1.04; Nb(s) -3.75 2.15 -1.42; H(l) -6.31 0.05 1.53; H(l) -1.57 4.15 1.43; H(l) -1.01 -2.50 2.34"}}, "notes": ["The clean face's top is no saddle.", "Past the top further bonds part, to give SiCl3* + SiCl2* + Cl*, so the path doesn't end at the equation's products.", "The two faces' tops are bound in unlike ways, so their difference includes a change of path.", "In RPBE the reactant lies above the free molecule at this structure, so barriers and rates from that state mean little there."], "doubts": ["The barrier to getting through the layer from the gas has no estimate here, and may be what limits this step."], "notes_on_the_results": {"doubts": ["Si2Cl6*, with the layer, moves an atom of the slab by about 1.21 Å, so it doesn't simply lie on the face as that was cut.", "The top, with the layer, moves an atom of the slab by about 1.51 Å, so it doesn't simply lie on the face as that was cut."]}, "run_times": ["a search for a fragment's layers with the learned potential PET-MAD (167 atoms): 6,294 s on 16 vCPUs (AMD EPYC).", "anneals by molecular dynamics, and relaxations with a learned potential, and not DFT (127 atoms): 139 s on one shared H100.", "relaxations with a learned potential, and not DFT (127 atoms): 2 s on one shared H100.", "rev-vdW-DF2 relaxation of a slab in our DFT code, 5 runs (127 atoms): 158 to 749 s each on 16 vCPUs (AMD EPYC, Intel Xeon).", "rev-vdW-DF2 single point on a slab in our DFT code, with a search for lower electronic states, 3 runs (127 to 135 atoms): 28 to 341 s each on 16 vCPUs (AMD EPYC).", "a search for a fragment's poses with the learned potential PET-MAD (95 atoms): 624 s on 16 vCPUs (AMD EPYC).", "a search for a step's saddles with the learned potential PET-MAD, 2 runs (95 to 135 atoms): 1,169 to 5,091 s each on 16 vCPUs (AMD EPYC, Intel Xeon).", "a search for a fragment's poses among spectators with the learned potential PET-MAD (135 atoms): 2,060 s on 16 vCPUs (AMD EPYC).", "rev-vdW-DF2 search for a saddle and its ends in our DFT code, with the learned potential PET-MAD choosing the steps (135 atoms): 2,206 s on 16 vCPUs (Intel Xeon).", "r²SCAN+rVV10 single point on a slab in our DFT code, with a search for lower electronic states, 2 runs (127 to 135 atoms): 181 to 443 s each on 16 vCPUs (AMD EPYC, Intel Xeon).", "optB88-vdW single point on a slab in our DFT code, with a search for lower electronic states, 2 runs (127 to 135 atoms): 59 to 93 s each on 16 vCPUs (AMD EPYC).", "RPBE single point on a slab in our DFT code, with a search for lower electronic states, 2 runs (127 to 135 atoms): 71 s each on 16 vCPUs (AMD EPYC, Intel Xeon).", "rev-vdW-DF2 force constants of an adsorbate by finite differences in our DFT code, 2 runs (135 atoms): 777 to 795 s each on 16 vCPUs (Intel Xeon)."]}